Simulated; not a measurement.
{"series": "Mg adatoms at steps of Zr", "what_changes": "the step", "about": "These values are gathered from the members' own records, and the series may have further members that aren't given here. A pair of members is compared in the methods that have both. The methods disagree on it if two put it in opposite orders, each by more than any stated margin, and it's otherwise too close to tell if one is within that margin. Signs are counted likewise. A percentage is null where the mean size is within the margin. Agreement between methods doesn't show that they're right.", "quantities": [{"quantity": "barrier for hopping along the step's foot, in eV", "methods_and_checks": ["Plane-wave PAW in the DFT code. Sites and paths were searched on a learned potential that was corrected to each member's first method, and were converged in every semilocal one, while any hybrid's values are single points. The steps lie only four to six rows apart, and wider terraces weren't tried. That, the slab's thinness and its k-mesh can each move a small value by a large part of itself. A barrier for hopping is the highest saddle on the lowest route that was found from the adatom's lowest site to a copy of it, less that site's energy. Against 5 measured barriers along steps, r²SCAN+rVV10's median error is 35% (0.27 eV), and against 10 measured Ehrlich–Schwoebel barriers it is 0.15 eV (120% of their mean size), with 0.68 eV the worst. PBEsol's are 39% and 136%, and RPBE's 30% and 98%. Always guessing the median measured value would err by 18% and 0.05 eV (44%), so both miss our marks. It was noticed afterwards that one measured descent probably counts from a trap at the step's brink. Counted so, r²SCAN+rVV10's median error falls to 0.10 eV (85%), which still misses. Real steps have kinks, at which descent can be easier."], "members": [{"member": "a B step (with a triangular microfacet) of Zr(0001)", "note": "Its own record lists a doubt.", "PBEsol": 0.14, "r²SCAN+rVV10": 0.209, "RPBE": 0.169}, {"member": "an A step (with a square microfacet) of Zr(0001)", "note": "Its own record lists a doubt.", "PBEsol": 0.236, "r²SCAN+rVV10": 0.244, "RPBE": 0.243}], "agreement": {"margin": 0.02, "all methods": {"on_each_member's_sign": {"agree": 2, "disagree": 0}, "on_each_pair's_order": {"agree": 1, "disagree": 0}}, "r²SCAN+rVV10 against PBEsol": {"on_each_member's_sign": {"agree": 2, "disagree": 0}, "on_each_pair's_order": {"agree": 1, "disagree": 0}, "mean_difference": 0.0385, "mean_absolute_difference_as_percent_of_the_mean_size": 20.5, "mean_absolute_difference_in_changes_between_members_as_percent_of_their_mean_size": 63.5}, "RPBE against PBEsol": {"on_each_member's_sign": {"agree": 2, "disagree": 0}, "on_each_pair's_order": {"agree": 1, "disagree": 0}, "mean_difference": 0.018, "mean_absolute_difference_as_percent_of_the_mean_size": 9.6, "mean_absolute_difference_in_changes_between_members_as_percent_of_their_mean_size": 22.9}}}, {"quantity": "Ehrlich–Schwoebel barrier, by a hop, in eV", "methods_and_checks": ["Plane-wave PAW in the DFT code. Sites and paths were searched on a learned potential that was corrected to each member's first method, and were converged in every semilocal one, while any hybrid's values are single points. The steps lie only four to six rows apart, and wider terraces weren't tried. That, the slab's thinness and its k-mesh can each move a small value by a large part of itself. An Ehrlich–Schwoebel barrier is the descent's saddle less that of the terrace's hop. Against 5 measured barriers along steps, r²SCAN+rVV10's median error is 35% (0.27 eV), and against 10 measured Ehrlich–Schwoebel barriers it is 0.15 eV (120% of their mean size), with 0.68 eV the worst. PBEsol's are 39% and 136%, and RPBE's 30% and 98%. Always guessing the median measured value would err by 18% and 0.05 eV (44%), so both miss our marks. It was noticed afterwards that one measured descent probably counts from a trap at the step's brink. Counted so, r²SCAN+rVV10's median error falls to 0.10 eV (85%), which still misses. Real steps have kinks, at which descent can be easier."], "members": [{"member": "a B step (with a triangular microfacet) of Zr(0001)", "note": "Its own record lists a doubt.", "PBEsol": 0.675, "RPBE": 0.584}, {"member": "an A step (with a square microfacet) of Zr(0001)", "note": "Its own record lists a doubt.", "PBEsol": 0.732, "RPBE": 0.625}]}, {"quantity": "Ehrlich–Schwoebel barrier, by exchange, in eV", "methods_and_checks": ["Plane-wave PAW in the DFT code. Sites and paths were searched on a learned potential that was corrected to each member's first method, and were converged in every semilocal one, while any hybrid's values are single points. The steps lie only four to six rows apart, and wider terraces weren't tried. That, the slab's thinness and its k-mesh can each move a small value by a large part of itself. An Ehrlich–Schwoebel barrier is the descent's saddle less that of the terrace's hop. Against 5 measured barriers along steps, r²SCAN+rVV10's median error is 35% (0.27 eV), and against 10 measured Ehrlich–Schwoebel barriers it is 0.15 eV (120% of their mean size), with 0.68 eV the worst. PBEsol's are 39% and 136%, and RPBE's 30% and 98%. Always guessing the median measured value would err by 18% and 0.05 eV (44%), so both miss our marks. It was noticed afterwards that one measured descent probably counts from a trap at the step's brink. Counted so, r²SCAN+rVV10's median error falls to 0.10 eV (85%), which still misses. Real steps have kinks, at which descent can be easier."], "members": [{"member": "a B step (with a triangular microfacet) of Zr(0001)", "note": "Its own record lists a doubt.", "PBEsol": 0.458, "RPBE": 0.453}, {"member": "an A step (with a square microfacet) of Zr(0001)", "note": "Its own record lists a doubt.", "PBEsol": 0.696, "RPBE": 0.677}]}, {"quantity": "energy at the step's foot, from the terrace, in eV", "methods_and_checks": ["Plane-wave PAW in the DFT code. Sites and paths were searched on a learned potential that was corrected to each member's first method, and were converged in every semilocal one, while any hybrid's values are single points. The steps lie only four to six rows apart, and wider terraces weren't tried. That, the slab's thinness and its k-mesh can each move a small value by a large part of itself. It is negative where the step's foot binds the adatom more strongly than the terrace does. It wasn't checked against measurements."], "members": [{"member": "a B step (with a triangular microfacet) of Zr(0001)", "note": "Its own record lists a doubt.", "PBEsol": -0.299, "r²SCAN+rVV10": -0.413, "RPBE": -0.304}, {"member": "an A step (with a square microfacet) of Zr(0001)", "note": "Its own record lists a doubt.", "PBEsol": -0.431, "RPBE": -0.383}], "agreement": {"margin": 0.02, "all methods": {"on_each_member's_sign": {"agree": 2, "disagree": 0}, "on_each_pair's_order": {"agree": 1, "disagree": 0}}, "RPBE against PBEsol": {"on_each_member's_sign": {"agree": 2, "disagree": 0}, "on_each_pair's_order": {"agree": 1, "disagree": 0}, "mean_difference": 0.0215, "mean_absolute_difference_as_percent_of_the_mean_size": 7.3, "mean_absolute_difference_in_changes_between_members_as_percent_of_their_mean_size": 40.2}}}, {"quantity": "adsorption energy at the step's foot, in eV", "methods_and_checks": ["Plane-wave PAW in the DFT code. Sites and paths were searched on a learned potential that was corrected to each member's first method, and were converged in every semilocal one, while any hybrid's values are single points. The steps lie only four to six rows apart, and wider terraces weren't tried. That, the slab's thinness and its k-mesh can each move a small value by a large part of itself. An adsorption energy is from the clean slab and the free atom, and is negative where the atom binds. Against 26 measured adsorption energies of metal atoms, nearly all on metals, r²SCAN+rVV10's median error is 26% (0.53 eV; always guessing the measured median gives 15%), and it binds too strongly in 21. That misses our mark of 10%."], "members": [{"member": "a B step (with a triangular microfacet) of Zr(0001)", "note": "Its own record lists a doubt.", "PBEsol": -2.247, "r²SCAN+rVV10": -2.339, "RPBE": -1.808}, {"member": "an A step (with a square microfacet) of Zr(0001)", "note": "Its own record lists a doubt.", "PBEsol": -2.357, "r²SCAN+rVV10": -2.426, "RPBE": -1.878}], "agreement": {"margin": 0.02, "all methods": {"on_each_member's_sign": {"agree": 2, "disagree": 0}, "on_each_pair's_order": {"agree": 1, "disagree": 0}}, "r²SCAN+rVV10 against PBEsol": {"on_each_member's_sign": {"agree": 2, "disagree": 0}, "on_each_pair's_order": {"agree": 1, "disagree": 0}, "mean_difference": -0.0805, "mean_absolute_difference_as_percent_of_the_mean_size": 3.5, "mean_absolute_difference_in_changes_between_members_as_percent_of_their_mean_size": 20.9}, "RPBE against PBEsol": {"on_each_member's_sign": {"agree": 2, "disagree": 0}, "on_each_pair's_order": {"agree": 1, "disagree": 0}, "mean_difference": 0.459, "mean_absolute_difference_as_percent_of_the_mean_size": 19.9, "mean_absolute_difference_in_changes_between_members_as_percent_of_their_mean_size": 36.4}}}]}